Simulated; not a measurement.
{"formula": "CaAs", "space_group": "P-62m", "property": "point defect", "of": {"defect": "O on As's site", "site": ["As", "2e", 0, 0, 0.2879]}, "method": {"name": "r²SCAN+rVV10 supercell at one k-point, searched from several starting structures in PBEsol, corrected for its size, and set against HSE06's band edges", "program": "VASP 6.6.1, with our DFT code for the band edges and the permittivity, and pydefect 0.10.1 for the correction", "known_error": "Twenty donors' levels were 0.15 eV from measured ones on average, but the seven deeper than 0.1 eV were 0.4 off and the worst 1.4; formation energies were 0.5 eV off for Schottky and Frenkel pairs, nearly all in halides, and a like calculation of neutral oxygen vacancies was 0.8 eV off; those tests had no host whose gap r²SCAN closes."}, "notes": ["O₂ is taken as no richer than at 1000 K and 1 bar, and all else is at 0 K.", "Only the nearest neighbours are listed, so longer bonds may be left out."], "caution": "Some of these results are doubtful; see the notes after them.", "values": {"host_band_gap_eV": 0.39, "stable_charges": null, "transition_levels": [{"charges": "0/-1", "above_valence_band_eV": null, "below_conduction_band_eV": null}], "formation_energy_with_fermi_level_at_valence_band_top_eV": {"0": null, "-1": 1.99}, "formation_energy_with_fermi_level_in_mid_gap_eV": null, "growth_for_these_energies": {"favours_the_defect": "most", "chemical_potentials_from_elements_at_0_K_eV": {"O": -4.44, "As": -0.47}, "in_equilibrium_with": ["solid CaO from the Materials Project"]}}, "structure": {"cell": {"a": 7.831, "c": 5.884}, "sites": [["Ca", "3f", 0.3156, 0, 0], ["Ca", "3g", 0.6496, 0, 0.5], ["As", "2e", 0, 0, 0.2879], ["As", "4h", "1/3", "2/3", 0.2171]], "relaxed_in": "r²SCAN+rVV10", "starting_structure": "a measured one from the Crystallography Open Database"}, "ground_state": {"method": "r²SCAN+rVV10", "program": "our DFT code", "energy_above_hull_meV_per_atom": 0, "magnetic_order": "none"}, "notes_on_the_results": {"notes": ["Charges from +1 to −1 were calculated, in a supercell of 48 atoms whose images lie 9.8 Å apart. There, at one mean-value k-point, away from Γ, VASP relaxed ten defect structures with PBEsol, and then, with r²SCAN+rVV10, the best at each charge that the defect held. A relaxation stops, often at its first step in the second functional, once it is predicted to gain under 4 meV more in the first or 8 meV in the second, and that gain is counted. One that runs out of steps may have up to 50 meV left. The size correction (after Kumagai and Oba) uses a static permittivity of 9.9 to 18.8 by axis. That permittivity may not be converged. Of two sites it is on the one that is lowest at a charge of +1, by 0.13 eV in PBEsol. Its other charges were started only there, and on another site its levels may differ.", "Aligned by the mean electrostatic potential, HSE06's valence-band top lies 0.15 eV below r²SCAN+rVV10's, and its conduction-band bottom 0.18 eV above r²SCAN+rVV10's, whose gap is 0.06 eV with the supercell's settings. Unless it is said below, a deep level stays put while those edges move, so its depth changes by that edge's shift.", "At a charge of −1, it has 3 Ca at 2.14 Å, where As had 1 As at 2.50 Å and 6 Ca at 3.01 Å (of which 3 Ca are now 3.79 to 4.18 Å away and 1 As is now 3.36 Å away), and lies 1.5 Å off the site.", "By a count of its electrons it could be a donor, but no run at a positive charge gave a state that is counted. r²SCAN's valence band lies above HSE06's, and may cover a donor level. So any level near that band may be wrong, and a positive charge may be stable. The hole at a charge of 0 may then be deep, so that charge's energy and levels aren't settled. That charge may be the lowest in mid-gap, so the energy there isn't settled.", "These numbers aren't settled, and are only for information. The charges that came out stable are 0 and −1. With the Fermi level at the valence-band top, the formation energy came out at 1.94 eV at a charge of 0. Counted from the valence-band top, the runs put the level (0/−1) at 0.05 eV. In mid-gap the formation energy came out at 1.79 eV.", "The remaining notes are on the crystal's structure and ground state.", "Learned potentials relaxed some other structures of this formula and put them higher, and DFT didn't calculate them, so one may still be lower.", "In r²SCAN+rVV10, a gap as narrow as this crystal's is often half the real one, or less."]}, "run_times": {"this_property": ["Our DFT code, r²SCAN single point, 2 runs (12 atoms): 14 s (36 k-points) and 25 s (441 k-points) on 4 vCPUs (AMD EPYC).", "Our DFT code, r²SCAN single point with band energies (12 atoms, 96 k-points, bands at 65 k-points): 18 s on 16 vCPUs (AMD EPYC).", "Our DFT code, r²SCAN single point with band energies, 2 runs (12 atoms, 96 k-points): 14 s (bands at 6 k-points) and 22 s (bands at 12 k-points) on 4 vCPUs (AMD EPYC).", "Our DFT code, HSE06 single point with band energies (12 atoms, 80 k-points, bands at 2 k-points): 1.9 min on 16 vCPUs (Intel Xeon).", "Our DFT code, r²SCAN single point with band energies (12 atoms, 80 k-points, bands at 4 k-points): 22 s on 4 vCPUs (Intel Xeon).", "Our DFT code, r²SCAN DFPT Γ-point phonons, permittivity and Born charges with their ground state (12 atoms, 96 k-points, 1,400-point k-mesh for the density and further k-points of its own for the field's response): 6.0 min on 16 vCPUs (Intel Xeon).", "pydefect, finite-size charge corrections, 9 runs: 2 to 3 s each on 4 vCPUs (AMD EPYC), summing to 19 s.", "Its runs, timed or not, include those on the perfect crystal, and any on an element, but not those behind its hull of competing phases."]}}